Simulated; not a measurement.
{"formula": "AgAu14Al", "space_group": "P4/mmm", "property": "orbital make-up of the electronic states", "method": {"name": "r²SCAN, with Löwdin's projections of the states", "program": "our DFT code", "known_error": "In our tests on 61 crystals, our DFT code and VASP agreed within 0.05 eV on a centre and 1 point on a share nine times in ten, but another choice of orbitals often changes a share by 10 to 60% of itself, and typically moves a centre by 0.1 eV, or by 0.3 for an early metal's d and 0.7 for a metal's p."}, "notes": ["Our DFT code projects the states on free atoms' orbitals, made orthogonal by Löwdin's method, and our own script averages over energy, so counts and shares are approximate.", "A shell's centre is the mean energy of the middle 80% of its filled states, over all its element's atoms, and its marks are the means around their 10% and 90% points. Its count includes its share of the bonds, so a formally empty shell has one too.", "Energies are from the Fermi level, and states are counted down to −12 eV, or −17 for Al 3p. A shell may have gaps between its marks, so its centre is a mean and needn't be a level. Weight in a distant band can pull a mark far out, and the centre too.", "Densities of states are of both spins, and are converged to about 5%, except beside narrow peaks and in dips. Those at the Fermi level are averaged over about 0.1 eV, so beside a steep edge they take in its tail.", "These states are calculated without spin–orbit coupling, which would split Au 5d."], "caution": "Some of these results are doubtful; see the notes after them.", "structure": {"cell": {"a": 5.841, "c": 8.124}, "sites": [["Ag", "1a", 0, 0, 0], ["Au", "1b", 0, 0, 0.5], ["Au", "1d", 0.5, 0.5, 0.5], ["Au", "2e", 0, 0.5, 0.5], ["Au", "2f", 0, 0.5, 0], ["Au", "8r", 0.2538, 0.2538, 0.2444], ["Al", "1c", 0.5, 0.5, 0]], "relaxed_in": "r²SCAN", "starting_structure": "a calculated one from the Alexandria database"}, "values": {"filled_shells": {"Ag 4d": {"electrons_per_atom": 9.9, "centre_eV": -4.66, "lower_mark_eV": -6.5, "upper_mark_eV": -2.9}, "Au 5d": {"electrons_per_atom": 9.8, "centre_eV": -4.48, "lower_mark_eV": -6.5, "upper_mark_eV": -2.5}, "Al 3p": {"electrons_per_atom": 2.5, "centre_eV": -4.53, "lower_mark_eV": -7.7, "upper_mark_eV": -0.5}}, "states_at_the_fermi_level_per_eV_per_atom": 0.32, "mean_states_per_eV_per_atom_in_ranges_from_the_fermi_level": {"−1.5 to 0 eV": 0.28, "−0.3 to 0 eV": 0.28, "0 to 0.3 eV": 0.31, "0 to 1.5 eV": 0.27}, "shares_at_the_fermi_level_percent": {"Au 5d": 29, "Al 3p": 11, "Ag 4d": 1, "the rest": 59}, "states_at_the_fermi_level_per_eV_per_atom_of_its_element": {"Ag 4d": 0.045, "Au 5d": 0.11, "Al 3p": 0.56}}, "ground_state": {"method": "r²SCAN", "program": "our DFT code", "energy_above_hull_meV_per_atom": 16, "magnetic_order": "none"}, "notes_on_the_results": {"notes": ["Within 1.5 eV of the Fermi level the density of states, per eV and atom and averaged over about 0.1 eV, is highest (0.33) at −1.20 eV. Within 1.5 eV of the Fermi level it is lowest (0.21) at −0.70 eV.", "The rest of the states lies in shells that aren't named, such as most elements' outer s, or in no orbital, as between the atoms. At the Fermi level it is so large that the named shells are a poor description. Most metals' empty p shells aren't projected on, so their neighbours' counts and shares take in part of that weight."]}, "run_times": {"this_property": ["Our DFT code, r²SCAN single point with density of states (16 atoms, 180 k-points, 968-point k-mesh for the density of states): 47 s on 16 vCPUs (Intel Xeon)."]}}